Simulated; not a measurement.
{"formula": "HfTi12Sn3", "space_group": "Pmmm", "property": "Mössbauer parameters", "of": {"nucleus": "119Sn"}, "method": {"name": "r²SCAN", "program": "dft", "known_error": "In our tests its isomer shifts missed 27 measured ones by 0.12 mm/s on average, and its splittings were typically a quarter off, and too large for tin(II)."}, "notes": ["The parameters are for atoms at rest. Velocities are for the γ ray of 23.87 keV. The splitting has the sign of eQVzz, for the excited level's tabulated quadrupole moment Q of −132 mb (Stone, IAEA, INDC(NDS)-0833, 2021). A site's number counts its element's sites in the structure's order.", "The hyperfine field rests on the calculated magnetic order, leaves out its orbital and dipolar parts, and isn't given as a value. At Sb in Pd₂MnSb it was 15% too large (Phys. Rev. C 13, OSTI 7362589).", "The isomer shift is against CaSnO₃ or SnO₂, from the density at the nucleus by a straight line that is fitted to the measured shifts of 27 sites. How well it ranks similar crystals hasn't been tested.", "Spin–orbit coupling is left out, which can move the gradients at and beside Hf and Sn. In our tests it moved some heavy elements' by next to nothing, and Bi's in Bi₂Se₃ by over half.", "The gradients are those of the magnetic state, whose order, uneven filling of the orbitals or slight distortion can give a site a gradient or an asymmetry that the structure's symmetry forbids.", "The remaining notes are on the crystal's structure and ground state.", "r²SCAN can give a metal moments that are too large, or that the real one lacks, and can choose the wrong order."], "caution": "The crystal's structure or ground state is in some doubt; see the notes after the results.", "values": {"sites": {"Sn1": {"isomer_shift_mm_per_s": 1.5, "quadrupole_splitting_mm_per_s": 0.16, "Vzz_1e21_V_per_m2": -1.76, "asymmetry": 0.76, "Vzz_axis": "along a", "contact_hyperfine_field_T": null}, "Sn2": {"isomer_shift_mm_per_s": 1.53, "quadrupole_splitting_mm_per_s": 0.06, "Vzz_1e21_V_per_m2": -0.67, "asymmetry": 0.57, "Vzz_axis": "at 15° to its shortest bond (to Ti)", "contact_hyperfine_field_T": null}}, "mean_isomer_shift_mm_per_s": 1.52}, "structure": {"cell": {"a": 5.258, "b": 5.297, "c": 10.517}, "sites": [["Hf", "1a", 0, 0, 0], ["Ti", "2k", 0.249, 0.5, 0], ["Ti", "2l", 0.2528, 0.5, 0.5], ["Ti", "2s", 0.5, 0, 0.1313], ["Ti", "2s", 0.5, 0, 0.3788], ["Ti", "4u", 0, 0.252, 0.2473], ["Sn", "1c", 0, 0, 0.5], ["Sn", "2t", 0.5, 0.5, 0.2524]], "relaxed_in": "r²SCAN", "starting_structure": "a calculated one from the Alexandria database"}, "ground_state": {"method": "r²SCAN", "program": "dft", "energy_above_hull_meV_per_atom": 49, "magnetic_order": "antiferromagnetic", "kind_of_order_is_decided_in_this_method": false}, "notes_on_the_results": {"notes": ["At Sn1 the calculation gives a contact hyperfine field of zero.", "At Sn2 the calculation gives a contact hyperfine field of size 15.7 T.", "By Löwdin's projections, Sn1's valence shell holds 1.38 s and 3.50 p electrons, of which the p orbital along the axis of Vzz holds 1.16 electrons, and the two across it 1.17 each on average; Sn2's valence shell holds 1.37 s and 3.50 p electrons, of which the p orbital along the axis of Vzz holds 1.17 electrons, and the two across it 1.16 each on average. These counts move charge from anions to cations, so they compare only between sites with like neighbours, and to about 0.03 electron. In our tests an imbalance of under 0.2 electron followed the gradient poorly. In a few test crystals an s electron was worth about +3.6 mm/s of shift, and a p electron −0.4.", "The remaining notes are on the crystal's structure and ground state.", "The magnetic order is undecided, since the lowest states are too close to rank with confidence.", "In its magnetic order, a distortion shifts atoms by up to 0.02 Å, which is averaged out in the structure that is given."]}, "run_times": {"this_property": ["r²SCAN single point with electric field gradients, 2 runs (32 atoms, spin-polarised): 2.2 min (90 k-points) and 3.9 min (192 k-points) on 16 vCPUs (Intel Xeon).", "r²SCAN single point (32 atoms, 160 k-points, spin-polarised): 2.8 min on 16 vCPUs (AMD EPYC).", "Together these used 2.4 vCPU-hours."]}}